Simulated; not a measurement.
{"series": "Ions by the loss of iBu from MMe2(iBu), in the gas", "what_changes": "the central atom, M", "about": "These values are gathered from the members' own records, and the series may have further members that aren't given here. A pair of members is compared in the methods that have both. The methods disagree on it if two put it in opposite orders, each by more than any stated margin, and it's otherwise too close to tell if one is within that margin. Signs are counted likewise. A percentage is null where the mean size is within the margin. Agreement between methods doesn't show that they're right.", "quantities": [{"quantity": "the threshold at 0 K of dissociative attachment, with the electron on what is lost, in eV", "methods_and_checks": ["A threshold is the least energy that an electron has to bring for the parts at rest, with no barrier or resonance calculated, and a negative one means that the step gives out energy. Single points in PySCF, in a triple-zeta basis with diffuse functions (quadruple zeta for CCSD(T)), on ωB97X-D3(BJ) structures, with a shared spin–orbit shift and, unless the value is vertical, zero-point energy. A member may never have been made. Each ion has the lowest form that any start reached. Other isomers weren't searched for, and may lie lower. Thresholds of attachment aren't checked against measurements."], "members": [{"member": "e⁻ + AlMe2(iBu) → AlMe2 + iBu⁻", "ωB97M-V": 3.4, "PBE0-D3(BJ)": 3.26, "r²SCAN-D4": 3.15, "B2GP-PLYP-D3(BJ)": 3.31, "CCSD(T)": 3.29}, {"member": "e⁻ + GaMe2(iBu) → GaMe2 + iBu⁻", "ωB97M-V": 3.04, "PBE0-D3(BJ)": 3.04, "r²SCAN-D4": 2.92, "B2GP-PLYP-D3(BJ)": 3.1, "CCSD(T)": 3.08}, {"member": "e⁻ + InMe2(iBu) → InMe2 + iBu⁻", "ωB97M-V": 2.55, "PBE0-D3(BJ)": 2.52, "r²SCAN-D4": 2.37, "B2GP-PLYP-D3(BJ)": 2.57, "CCSD(T)": 2.54}, {"member": "e⁻ + SiMe2(iBu) → SiMe2 + iBu⁻", "ωB97M-V": 2.39, "PBE0-D3(BJ)": 2.76, "r²SCAN-D4": 2.75, "B2GP-PLYP-D3(BJ)": 2.6, "CCSD(T)": 2.45}], "agreement": {"margin": 0.05, "all methods": {"on_each_member's_sign": {"agree": 4, "disagree": 0}, "on_each_pair's_order": {"agree": 5, "disagree": 1}}, "PBE0-D3(BJ) against ωB97M-V": {"on_each_member's_sign": {"agree": 4, "disagree": 0}, "on_each_pair's_order": {"agree": 5, "disagree": 1}, "mean_difference": 0.05, "mean_absolute_difference_as_percent_of_the_mean_size": 4.7, "mean_absolute_difference_in_changes_between_members_as_percent_of_their_mean_size": 44.3}, "r²SCAN-D4 against ωB97M-V": {"on_each_member's_sign": {"agree": 4, "disagree": 0}, "on_each_pair's_order": {"agree": 5, "disagree": 1}, "mean_difference": -0.0475, "mean_absolute_difference_as_percent_of_the_mean_size": 8.0, "mean_absolute_difference_in_changes_between_members_as_percent_of_their_mean_size": 53.7}, "B2GP-PLYP-D3(BJ) against ωB97M-V": {"on_each_member's_sign": {"agree": 4, "disagree": 0}, "on_each_pair's_order": {"agree": 5, "disagree": 0, "too_close_to_tell": 1}, "mean_difference": 0.05, "mean_absolute_difference_as_percent_of_the_mean_size": 3.3, "mean_absolute_difference_in_changes_between_members_as_percent_of_their_mean_size": 26.7}, "CCSD(T) against ωB97M-V": {"on_each_member's_sign": {"agree": 4, "disagree": 0}, "on_each_pair's_order": {"agree": 6, "disagree": 0}, "mean_difference": -0.005, "mean_absolute_difference_as_percent_of_the_mean_size": 1.9, "mean_absolute_difference_in_changes_between_members_as_percent_of_their_mean_size": 15.9}}}, {"quantity": "the threshold at 0 K of dissociative ionisation, in eV", "methods_and_checks": ["A threshold is the least energy that an electron has to bring for the parts at rest, with no barrier or resonance calculated, and a negative one means that the step gives out energy. Single points in PySCF, in a triple-zeta basis with diffuse functions (quadruple zeta for CCSD(T)), on ωB97X-D3(BJ) structures, with a shared spin–orbit shift and, unless the value is vertical, zero-point energy. A member may never have been made. Each ion has the lowest form that any start reached. Other isomers weren't searched for, and may lie lower. The check that follows covers only the members that are marked as within it. On 16 measured thresholds of dissociative ionisation (of halomethanes, three hydrides and three carbonyls), ωB97M-V is off by a mean of 0.25 eV (2.1%), which passes the limit of 3% that was set beforehand, as do its trends."], "members": [{"member": "e⁻ + AlMe2(iBu) → AlMe2⁺ + iBu + 2 e⁻", "ωB97M-V": 9.46, "PBE0-D3(BJ)": 9.39, "r²SCAN-D4": 9.32, "B2GP-PLYP-D3(BJ)": 9.4, "CCSD(T)": 9.56}, {"member": "e⁻ + GaMe2(iBu) → GaMe2⁺ + iBu + 2 e⁻", "ωB97M-V": 8.99, "PBE0-D3(BJ)": 8.88, "r²SCAN-D4": 8.84, "B2GP-PLYP-D3(BJ)": 8.96, "CCSD(T)": 9.13}, {"member": "e⁻ + InMe2(iBu) → InMe2⁺ + iBu + 2 e⁻", "ωB97M-V": 8.43, "PBE0-D3(BJ)": 8.26, "r²SCAN-D4": 8.18, "B2GP-PLYP-D3(BJ)": 8.34, "CCSD(T)": 8.49}, {"member": "e⁻ + SiMe2(iBu) → SiMe2⁺ + iBu + 2 e⁻", "ωB97M-V": 10.19, "PBE0-D3(BJ)": 10.26, "r²SCAN-D4": 10.14, "B2GP-PLYP-D3(BJ)": 10.23, "CCSD(T)": 10.4}], "agreement": {"margin": 0.05, "all methods": {"on_each_member's_sign": {"agree": 4, "disagree": 0}, "on_each_pair's_order": {"agree": 6, "disagree": 0}}, "PBE0-D3(BJ) against ωB97M-V": {"on_each_member's_sign": {"agree": 4, "disagree": 0}, "on_each_pair's_order": {"agree": 6, "disagree": 0}, "mean_difference": -0.07, "mean_absolute_difference_as_percent_of_the_mean_size": 1.1, "mean_absolute_difference_in_changes_between_members_as_percent_of_their_mean_size": 13.2}, "r²SCAN-D4 against ωB97M-V": {"on_each_member's_sign": {"agree": 4, "disagree": 0}, "on_each_pair's_order": {"agree": 6, "disagree": 0}, "mean_difference": -0.147, "mean_absolute_difference_as_percent_of_the_mean_size": 1.6, "mean_absolute_difference_in_changes_between_members_as_percent_of_their_mean_size": 10.6}, "B2GP-PLYP-D3(BJ) against ωB97M-V": {"on_each_member's_sign": {"agree": 4, "disagree": 0}, "on_each_pair's_order": {"agree": 6, "disagree": 0}, "mean_difference": -0.035, "mean_absolute_difference_as_percent_of_the_mean_size": 0.6, "mean_absolute_difference_in_changes_between_members_as_percent_of_their_mean_size": 7.3}, "CCSD(T) against ωB97M-V": {"on_each_member's_sign": {"agree": 4, "disagree": 0}, "on_each_pair's_order": {"agree": 6, "disagree": 0}, "mean_difference": 0.128, "mean_absolute_difference_as_percent_of_the_mean_size": 1.4, "mean_absolute_difference_in_changes_between_members_as_percent_of_their_mean_size": 8.5}}}, {"quantity": "the threshold at 0 K of dissociative attachment, with the electron on what remains, in eV", "methods_and_checks": ["A threshold is the least energy that an electron has to bring for the parts at rest, with no barrier or resonance calculated, and a negative one means that the step gives out energy. Single points in PySCF, in a triple-zeta basis with diffuse functions (quadruple zeta for CCSD(T)), on ωB97X-D3(BJ) structures, with a shared spin–orbit shift and, unless the value is vertical, zero-point energy. A member may never have been made. Each ion has the lowest form that any start reached. Other isomers weren't searched for, and may lie lower. Thresholds of attachment aren't checked against measurements."], "members": [{"member": "e⁻ + AlMe2(iBu) → AlMe2⁻ + iBu", "ωB97M-V": 2.54, "PBE0-D3(BJ)": 2.42, "r²SCAN-D4": 2.34, "B2GP-PLYP-D3(BJ)": 2.5, "CCSD(T)": 2.41}, {"member": "e⁻ + GaMe2(iBu) → GaMe2⁻ + iBu", "ωB97M-V": 2.13, "PBE0-D3(BJ)": 2.09, "r²SCAN-D4": 1.95, "B2GP-PLYP-D3(BJ)": 2.15, "CCSD(T)": 2.13}, {"member": "e⁻ + InMe2(iBu) → InMe2⁻ + iBu", "ωB97M-V": 1.39, "PBE0-D3(BJ)": 1.3, "r²SCAN-D4": 1.11, "B2GP-PLYP-D3(BJ)": 1.32, "CCSD(T)": 1.32}, {"member": "e⁻ + SiMe2(iBu) → SiMe2⁻ + iBu", "ωB97M-V": 2.13, "PBE0-D3(BJ)": 2.14, "r²SCAN-D4": 2.0, "B2GP-PLYP-D3(BJ)": 2.18, "CCSD(T)": 2.11}], "agreement": {"margin": 0.05, "all methods": {"on_each_member's_sign": {"agree": 4, "disagree": 0}, "on_each_pair's_order": {"agree": 5, "disagree": 0, "too_close_to_tell": 1}}, "PBE0-D3(BJ) against ωB97M-V": {"on_each_member's_sign": {"agree": 4, "disagree": 0}, "on_each_pair's_order": {"agree": 5, "disagree": 0, "too_close_to_tell": 1}, "mean_difference": -0.06, "mean_absolute_difference_as_percent_of_the_mean_size": 3.2, "mean_absolute_difference_in_changes_between_members_as_percent_of_their_mean_size": 12.8}, "r²SCAN-D4 against ωB97M-V": {"on_each_member's_sign": {"agree": 4, "disagree": 0}, "on_each_pair's_order": {"agree": 5, "disagree": 0, "too_close_to_tell": 1}, "mean_difference": -0.197, "mean_absolute_difference_as_percent_of_the_mean_size": 9.6, "mean_absolute_difference_in_changes_between_members_as_percent_of_their_mean_size": 13.6}, "B2GP-PLYP-D3(BJ) against ωB97M-V": {"on_each_member's_sign": {"agree": 4, "disagree": 0}, "on_each_pair's_order": {"agree": 5, "disagree": 0, "too_close_to_tell": 1}, "mean_difference": -0.01, "mean_absolute_difference_as_percent_of_the_mean_size": 2.2, "mean_absolute_difference_in_changes_between_members_as_percent_of_their_mean_size": 12.2}, "CCSD(T) against ωB97M-V": {"on_each_member's_sign": {"agree": 4, "disagree": 0}, "on_each_pair's_order": {"agree": 5, "disagree": 0, "too_close_to_tell": 1}, "mean_difference": -0.055, "mean_absolute_difference_as_percent_of_the_mean_size": 2.7, "mean_absolute_difference_in_changes_between_members_as_percent_of_their_mean_size": 12.8}}}]}